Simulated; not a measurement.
{"formula": "Nb2MoSe6", "space_group": "C2/m", "property": "optical response and colour of a metal", "method": {"name": "r²SCAN+rVV10", "program": "dft", "known_error": "In our tests on 21 metals, its reflectance near 633 nm missed the measured one by 4 percentage points in the median, but by 19 to 28 in copper, TiN and AuAl₂, and in an earlier test by 38 in VN."}, "notes": ["The spectrum is that of independent particles, without local fields or spin–orbit coupling. The free electrons' damping isn't calculated, but taken as 0.1 eV. The transitions between bands are smeared by 0.1 eV, and their lifetimes, which would smooth peaks and dips, are left out.", "A reflectance is a flat surface's at normal incidence, and the colour is that of its mirror reflection in daylight. They and ε are means over polarisations. The film is free-standing and has that mean ε, and the sunlight is AM1.5G. The sphere is far smaller than the wavelength, and a value for a range is a mean over photon energy. The dip is the lowest clear local minimum from 390 to 750 nm, and its place is only rough.", "Local fields would change ε most for light polarised perpendicular to its layers.", "The lowest plasmon is taken as the first energy at which ε₁ rises through zero with an ε₂ under 2, or under 5 if that zero is sharp. The strongest peak of energy loss can lie far higher. Over 8 eV ε₁ often grazes zero, so the plasmon can be many eV wide, and another zero could have counted. Its energy hasn't been tested against measurement."], "structure": {"cell": {"a": 16.425, "b": 3.445, "c": 7.511, "beta": 111.13}, "sites": [["Nb", "4i", 0.353, 0, 0.7083], ["Mo", "2a", 0, 0, 0], ["Se", "4i", 0.1679, 0, 0.0633], ["Se", "4i", 0.1728, 0, 0.5691], ["Se", "4i", 0.4901, 0, 0.2492]], "relaxed_in": "r²SCAN+rVV10", "starting_structure": "a calculated one from the Alexandria database"}, "values": {"unscreened_plasma_energy_of_free_electrons_eV": 1.68, "least_unscreened_plasma_energy_over_polarisations_eV": 0.97, "polarisation_of_plasmon_and_onset": "in the direction in which the crystal conducts best", "lowest_plasmon_eV": 20.9, "interband_onset_eV": null, "reflectance_percent": {"450 nm": 34, "550 nm": 40, "633 nm": 40, "650 nm": 40}, "permittivity_at_633_nm": {"ε1": 11, "ε2": 12}, "dip_in_reflectance": {"wavelength_nm": 420, "reflectance_percent": 33}, "interband_ε2": {"0.5 eV": 27, "0.75 eV": 13, "1 eV": 8.1, "1.25 eV": 6.1, "1.5 eV": 6.3, "2 eV": 12, "3 eV": 7.4, "5 eV": 13}, "colour_CIELAB": {"L*": 69, "a*": -2, "b*": 6, "C*": 6}, "sunlight_absorbed_by_an_opaque_piece_percent": 62, "daylight_through_a_10_nm_film_percent": 35, "width_of_hyperbolic_range_eV": 0.0, "absorption_of_a_small_sphere_in_water_um2_per_um3": {"400 to 700 nm": 11, "700 to 1350 nm": 5.2}, "mean_interband_ε2_from_800_to_2500_nm": 10}, "ground_state": {"method": "r²SCAN+rVV10", "program": "dft", "energy_above_hull_meV_per_atom": 76, "magnetic_order": "none"}, "notes_on_the_results": {"notes": ["The free electrons' plasma energy is 1.68 eV (2.5 along b, 1.2 nearly perpendicular to the ab plane and 1.0 at 6° from a). The plasmon is given for light polarised in the direction in which the crystal conducts best. That polarisation's ε₁ first rises through zero at 1.27 eV, but with an ε₂ of 9.1 that is too damped to count as a plasmon. The lowest zero that is sharp, or has little loss, is the plasmon at 20.90 eV.", "Up to 8 eV, the mean ε₂ of the transitions between bands has local peaks of 13 at 2.2 eV and 13 at 4.8 eV. For light polarised in the direction in which the crystal conducts best, the ε₂ of the transitions between bands is already over 1 at 0.3 eV, the lowest energy that is looked at, so no onset is given. A clear window, in which it stays under 1 just above the plasmon, is looked for only where the plasmon lies under 5 eV.", "At 633 nm, by axis, ε is 4.7 + 15i along b, 9.4 + 4.1i at 33° from a and 18 + 17i at 55° from c. Depending on the polarisation, the reflectance runs from 28 to 47%, a contrast of 19 points.", "Between 0.5 and 5 eV, a small sphere of it in water absorbs with its most prominent peak at 1.17 eV, where its cross-section for each volume is 6.3 μm² per μm³ and ε is −2.9 + 9.0i for the polarisation that absorbs most. By 5 eV that cross-section has risen further, to 38. The sphere's plasmon needs ε₁ near −3.5 and a small ε₂.", "From 4.96 eV to 7.20 eV, ε₁ is negative for one polarisation and positive for another, and that is the widest of several such stretches. But to count as hyperbolic it has to be larger in size than ε₂ in both, and no such range is 0.05 eV wide. Within that stretch it comes nearest at 5.60 eV, where ε is −4.0 + 8.8i at 44° from a and 1.6 + 9.7i at 23° from c."]}, "run_times": {"this_property": ["r²SCAN+rVV10 single point with independent-particle optics (9 atoms, 405 k-points, 141 bands, k·p interpolation between the k-points): 47 s on 16 vCPUs (AMD EPYC)."]}}